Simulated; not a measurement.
{"step": "SiH2I2* → SiH2I* + I*", "covered_by": "PF3*, 5 in the cell, or 4.0 a nm²", "face": "tetragonal MoSi₂(112)", "about": "Part of a network of reactions for the thermal atomic layer deposition of MoSi2 on itself. The slab was cut from the crystal at rev-vdW-DF2's lattice (a = 3.215, c = 7.867 Å), and is 8.3 Å thick, with its lowest 57% of atoms held and Si outermost. In rev-vdW-DF2 it had the lowest surface energy of 19 endings of 9 low-index faces that aren't polar, each in its smallest cell, at chemical potentials midway between those of the film's equilibria with its two neighbouring solids. In rev-vdW-DF2's tests of this slab with Cl, CO and an adatom, a finer k-mesh than the energies' moved an energy of adsorption by up to 0.02 eV (1.8%), a wider cell (where the site was the same) by 0.03 eV (2.3%), and more held layers by 0.09 eV (7.4%), where the percentages are of those energies' mean size. Its outer atoms shift off their symmetric places, in patterns that lie within 0.02 eV a cell of one another. The film is taken to be this form of the crystal, though it may grow in another, or be amorphous.", "method": "Plane-wave PAW DFT in our DFT code. rev-vdW-DF2 made the structures and vibrations, from starts that learned potentials proposed, and r²SCAN+rVV10, optB88-vdW and RPBE are single points on those structures. optB88-vdW is close kin to rev-vdW-DF2, so their agreement shows little. RPBE has no dispersion, so it binds large fragments too weakly, to the slab and to each other. A star marks what is adsorbed. Energies are electronic, with no zero-point energy unless they say so. PET-MAD ran with D3 dispersion. The slab is Mo24Si60, with its lowest 48 atoms held, in a cell of 1.24 nm² by 27.5 Å, with a dipole correction. Its k-mesh is 2×2 shifted for structures and 3×3 for energies, which are extrapolated from a Gaussian smearing of 0.2 eV. Each energy had a search for lower electronic states. rev-vdW-DF2's also tested for a magnet, and the other methods have spin only where it found one. In a bond or a structure the slab's atoms are marked (s) and the layer's (l), and z is from the slab's highest atom under the layer alone. Atoms count as bonded within 1.22 times the sum of their covalent radii plus 0.1 Å, and hollows of different stacking aren't told apart. Wavenumbers are with the slab held still, so by the reduced mass the stretch of a bond to one of its atoms is too low, by up to about half where that atom is much the lighter. The layer is held still too, so the stretch of a heavy atom's bond to one of its light atoms can be several times too low. The layer's copies are spectators, and whatever the equation names is added to them. Every structure has that same count, which stay whole on the slab but are arranged anew, and its energy is taken against the layer alone, as its own search arranged it, which needn't be the lowest way. What is added can squeeze the spectators into the rest of a small cell, which can cost more than on a wide face at this coverage. Only a metal atom that is added, bare or in a complex, may bond to spectators, and not if one of its ligands is their like. Any other bond to one counts as another species, and so as another step. Whether such a layer would form, or last at a process's temperature, isn't tested here. Each reactant and product is at its lowest found, in a cell of its own with the whole layer. But SiH2I2* was sought by landing the free molecule, so a lower form may lie behind a barrier. A path may pass through such a form, and the values still count from the given one.", "the_layer_alone_in_rev-vdW-DF2": {"copies_by_their_bonds": {"P to 1 Si": 3, "P to 1 Mo and 1 Si": 2}}, "search": "The learned potential PET-MAD began 18 scans and 40 guesses with the bonds half made, tried tops in 80 further arrangements of the spectators, and refined the lowest. DFT tried 2 of its lowest paths, and a lower one may exist. Moves between sites, of the spectators too, are taken to be faster than the step.", "known_errors": ["Against 15 barriers of small molecules on Ru, Rh, Ir and NiAl, derived from measurements (three are those of functionals that match molecular beams, one of them RPBE), the mean absolute error was 0.41 eV (46% of the mean size) in rev-vdW-DF2, 0.50 (55%) in r²SCAN+rVV10, 0.35 (39%) in optB88-vdW and 0.16 (18%) in RPBE. On average rev-vdW-DF2 put the 7 from the gas 0.56 eV (77%) too low, the 5 splittings on the surface 0.29 eV (31%) too low and the 3 recombinations 0.28 eV (22%) too high. In rev-vdW-DF2, 29 differences between them of over 0.2 eV (0.87 on average) were 58% off, and 86% had the right sign. So rev-vdW-DF2 missed our pass mark (0.2 eV and 25%, with differences under 50% off and 85% right in sign). RPBE met it. Trends between faces are barely tested. No measured case had a halogen, a precursor or a large ligand, or was on Mo or a silicide.", "That check is of clean faces. Among spectators only two values were checked, water's binding among O on Ru and CO's barrier to burning among O on Rh (with 0.44 of a layer, against the measured 0.5), and the mean absolute error was 0.18 eV (20% of the mean size) in rev-vdW-DF2, 0.33 (37%) in r²SCAN+rVV10, 0.18 (21%) in optB88-vdW and 0.27 (30%) in RPBE. These are too few for a pass.", "A lower arrangement may exist. A fragment that is no step's reactant has seldom had such a start.", "Of 161 random states and tops on covered faces, a search twice as long from another seed found one lower by over 0.1 eV for 29 (18%), by 1.12 eV at most, and only a higher one for 25. It found one for 1 of the 2 that had none.", "In 14 random cases with no spin in the narrower cells, VASP's r²SCAN+rVV10 gave the saddles' heights over their two ends within 0.008 eV of this program's on average (1.0% of their mean size), and 0.04 eV at worst."], "outcome": "On the lowest proposed path DFT couldn't converge this step's saddle, so the barrier is only an estimate, which may be too high or too low. The top is no stationary point: DFT relaxed it with its reacting coordinates held where PET-MAD's path was highest, and with springs on any other bond within the adsorbate that was about to part. ", "top_above_the_reactants_eV": {"clean": {"r²SCAN+rVV10": 0.22, "optB88-vdW": 0.23, "RPBE": 0.19}}, "top_above_the_free_molecule_eV": {"clean": {"rev-vdW-DF2": -0.46, "r²SCAN+rVV10": -0.43, "optB88-vdW": -0.48, "RPBE": 0.36}}, "top_above_the_products_eV": {"clean": {"rev-vdW-DF2": 1.51, "r²SCAN+rVV10": 1.69, "optB88-vdW": 1.58, "RPBE": 1.55}}, "reaction_energy_eV": {"covered": {"r²SCAN+rVV10": -1.54, "optB88-vdW": -1.42, "RPBE": -1.01, "signs": "agree"}, "clean": {"rev-vdW-DF2": -1.33, "r²SCAN+rVV10": -1.47, "optB88-vdW": -1.35, "RPBE": -1.36}}, "in_rev-vdW-DF2": {"apart": {"SiH2I2*": "I to 1 Si", "I*": "I to 1 Si", "SiH2I*": "Si to 1 Si"}, "at_the_top": {"bonds_to_the_slab_Å": {"Si2–Si(s)": [2.48], "I5–Si(s)": [2.7]}, "own_bonds_Å": {"I1–Si2": 2.61, "Si2–H3": 1.49, "Si2–H4": 1.5, "Si2–I5": 2.68}, "bader_charge_e": -0.1, "bader_charges_e": {"I1": -0.46, "Si2": 1.85, "H3": -0.61, "H4": -0.61, "I5": -0.27}, "work_function_eV": {"the_layer_alone": 4.81, "with_it": 5.29}, "wavenumbers_cm-1": "16i 29 44 61 95 119 155 198 290 409 721 755 824 2047 2159", "to_the_nearest_spectators_Å": ["H4–P(l) 2.92", "Si2–F(l) 2.99", "I5–F(l) 3.05"], "structure_Å": "I1 0.00 0.00 5.05; Si2 0.18 -0.58 2.51; H3 0.31 -2.06 2.66; H4 1.46 0.21 2.43; I5 -2.46 -0.15 2.55; Si(s) 0.09 -0.49 0.03; Si(s) -2.69 -0.02 -0.14; P(l) 2.19 3.04 2.31; F(l) 2.81 -1.76 1.71; F(l) -5.46 0.14 2.07"}}, "notes": ["SiH2I2* is bound differently on the clean face (no bond to the slab), so the two faces' values are of unlike states.", "The two faces' tops are bound in unlike ways, so their difference includes a change of path.", "In RPBE the reactant lies above the free molecule at this structure, so barriers and rates from that state mean little there."], "doubts": ["The barrier to getting through the layer from the gas has no estimate here, and may be what limits this step.", "Some of these results are doubtful; see the notes after them."], "notes_on_the_results": {"doubts": ["SiH2I2*, with the layer, moves an atom of the slab by about 1.22 Å, so it doesn't simply lie on the face as that was cut.", "In rev-vdW-DF2 1 of 7 starts of SiH2I2* didn't stay as they were. The lowest of those bonded to a spectator, or changed or pushed off one, 0.58 eV above the given state.", "In rev-vdW-DF2 3 of 5 starts of I* didn't stay as they were. The lowest of those bonded to a spectator, or changed or pushed off one, 0.33 eV above the given state.", "SiH2I*, with the layer, moves an atom of the slab by about 1.37 Å, so it doesn't simply lie on the face as that was cut.", "In rev-vdW-DF2 2 of 5 starts of SiH2I* didn't stay as they were. The lowest of those bonded to a spectator, or changed or pushed off one, 0.03 eV below the given state, which may be short-lived.", "The top, with the layer, moves an atom of the slab by about 1.41 Å, so it doesn't simply lie on the face as that was cut."]}, "run_times": ["a search for a fragment's layers with the learned potential PET-MAD (112 atoms): 2,084 s on 16 vCPUs (AMD EPYC).", "anneals by molecular dynamics, and relaxations with a learned potential, and not DFT (104 atoms): 115 s on one shared H100.", "relaxations with a learned potential, and not DFT (104 atoms): 2 s on one shared H100.", "rev-vdW-DF2 relaxation of a slab in our DFT code, 5 runs (104 atoms): 227 to 426 s each on 16 vCPUs (AMD EPYC, Intel Xeon).", "rev-vdW-DF2 single point on a slab in our DFT code, with a search for lower electronic states, 6 runs (104 to 109 atoms): 49 to 736 s each on 16 vCPUs (AMD EPYC, Intel Xeon).", "a search for a fragment's poses with the learned potential PET-MAD (89 atoms): 543 s on 16 vCPUs (AMD EPYC).", "a search for a step's saddles with the learned potential PET-MAD, 2 runs (89 to 109 atoms): 1,370 to 1,851 s each on 16 vCPUs (AMD EPYC, Intel Xeon).", "a search for a fragment's poses among spectators with the learned potential PET-MAD (109 atoms): 505 s on 16 vCPUs (AMD EPYC).", "rev-vdW-DF2 search for a saddle and its ends in our DFT code, with the learned potential PET-MAD choosing the steps (109 atoms): 2,775 s on 16 vCPUs (AMD EPYC).", "r²SCAN+rVV10 single point on a slab in our DFT code, with a search for lower electronic states, 3 runs (104 to 109 atoms): 158 to 345 s each on 16 vCPUs (AMD EPYC, Intel Xeon).", "optB88-vdW single point on a slab in our DFT code, with a search for lower electronic states, 3 runs (104 to 109 atoms): 58 to 168 s each on 16 vCPUs (AMD EPYC, Intel Xeon).", "RPBE single point on a slab in our DFT code, with a search for lower electronic states, 3 runs (104 to 109 atoms): 65 to 90 s each on 16 vCPUs (Intel Xeon).", "rev-vdW-DF2 force constants of an adsorbate by finite differences in our DFT code (109 atoms): 380 s on 16 vCPUs (AMD EPYC)."]}